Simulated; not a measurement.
{"formula": "BaCeCl6", "space_group": "C2/m", "property": "spin–orbit splittings at the band edges", "method": {"name": "r²SCAN with spin–orbit coupling", "program": "dft", "known_error": "In our tests on 11 semiconductors with no atom heavier than tellurium, r²SCAN's split-off energies were typically 5% under the measured ones (in Carrier and Wei, arXiv:cond-mat/0403409), while its gaps are usually too narrow, and its spin splittings have had only one test against measurement (Sakano et al., arXiv:1205.3005)."}, "notes": ["The bands, and so the gap, were made self-consistent with spin–orbit coupling, with no atom moved.", "The crystal has an inversion, which with time reversal keeps every level twofold, so no band's spins are split.", "Coordinates of k are in the reciprocal axes of the conventional cell.", "The remaining notes are on the crystal's structure and ground state.", "The gap of a halide in r²SCAN+rVV10 is typically 25 to 35% too narrow, by our tests."], "caution": "The crystal's structure or ground state is in some doubt; see the notes after the results.", "structure": {"cell": {"a": 8.401, "b": 8.522, "c": 7.255, "beta": 110.8}, "sites": [["Ba", "2a", 0, 0, 0], ["Ce", "2d", 0, 0.5, 0.5], ["Cl", "4i", 0.1868, 0, 0.4754], ["Cl", "8j", 0.099, 0.2964, 0.7936]], "relaxed_in": "r²SCAN+rVV10", "starting_structure": "a calculated one from the Alexandria database"}, "values": {"r²SCAN_gap_without_the_coupling_eV": 1.65, "r²SCAN_gap_with_the_coupling_eV": 1.57, "valence_top_at": "near k = (0.31, 0, 0.11)", "conduction_bottom_at": "zone-boundary point k = (0, 0, 0.5)", "valence_spin_splitting_meV": 0, "valence_spin_splitting_coefficient_α_eV_Å": 0, "conduction_spin_splitting_meV": 0, "conduction_spin_splitting_coefficient_α_eV_Å": 0}, "ground_state": {"method": "r²SCAN+rVV10", "program": "dft", "energy_above_hull_meV_per_atom": 61, "magnetic_order": "none"}, "notes_on_the_results": {"notes": ["Without the coupling, neither edge is a threefold level that lies clear of the other bands, so no split-off energy is given.", "The remaining notes are on the crystal's structure and ground state.", "The crystal's relaxation moved far from the starting structure."]}, "run_times": {"this_property": ["r²SCAN single point, 2 runs (8 atoms): 9 s (45 k-points) and 18 s (175 k-points) on 4 vCPUs (Intel Xeon).", "r²SCAN single point with band energies, 2 runs (8 atoms, 45 k-points): 8 s (bands at 26 k-points) and 33 s (bands at 108 k-points) on 4 vCPUs (Intel Xeon).", "r²SCAN+SOC single point with band energies (8 atoms, 45 k-points, with a search for the band edges over many further k-points): 16 s on 16 vCPUs (Intel Xeon).", "Together these used 8.8 vCPU-minutes."]}}